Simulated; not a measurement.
{"step": "SiHCl3* → SiHCl2* + Cl*", "covered_by": "PF3*, 3 in the cell, or 3.1 a nm²", "face": "CsCl-type RuSi(110)", "about": "Part of a network of reactions for the thermal atomic layer deposition of RuSi on itself. The slab was cut from the crystal at rev-vdW-DF2's lattice (a = 2.931 Å), and is 6.3 Å thick, with its lowest 50% of atoms held and Ru and Si outermost. In rev-vdW-DF2 it had the lowest surface energy of 8 endings of 5 low-index faces that aren't polar, each in its smallest cell, at chemical potentials midway between those of the film's equilibria with its two neighbouring solids. In rev-vdW-DF2's tests of this slab with Cl, CO and an adatom, a finer k-mesh than the energies' moved an energy of adsorption by up to 0.03 eV (1.5%), a wider cell (where the site was the same) by 0.02 eV (1.1%), and more held layers by 0.04 eV (2.2%), where the percentages are of those energies' mean size. The film is taken to be this form of the crystal, though it may grow in another, or be amorphous.", "method": "Plane-wave PAW DFT in our DFT code. rev-vdW-DF2 made the structures and vibrations, from starts that learned potentials proposed, and r²SCAN+rVV10, optB88-vdW and RPBE are single points on those structures. optB88-vdW is close kin to rev-vdW-DF2, so their agreement shows little. RPBE has no dispersion, so it binds large fragments too weakly, to the slab and to each other. A star marks what is adsorbed. Energies are electronic, with no zero-point energy unless they say so. PET-MAD ran with D3 dispersion. The slab is Ru32Si32, with its lowest 32 atoms held, in a cell of 0.97 nm² by 25 Å, with a dipole correction. Its k-mesh is 2×2 shifted for structures and 3×3 for energies, which are extrapolated from a Gaussian smearing of 0.2 eV. Each energy had a search for lower electronic states. rev-vdW-DF2's also tested for a magnet, and the other methods have spin only where it found one. In a bond or a structure the slab's atoms are marked (s) and the layer's (l), and z is from the slab's highest atom under the layer alone. Atoms count as bonded within 1.22 times the sum of their covalent radii plus 0.1 Å, and hollows of different stacking aren't told apart. Wavenumbers are with the slab held still, so by the reduced mass the stretch of a bond to one of its atoms is too low, by up to about half where that atom is much the lighter. The layer is held still too, so the stretch of a heavy atom's bond to one of its light atoms can be several times too low. The layer's copies are spectators, and whatever the equation names is added to them. Every structure has that same count, which stay whole on the slab but are arranged anew, and its energy is taken against the layer alone, as its own search arranged it, which needn't be the lowest way. What is added can squeeze the spectators into the rest of a small cell, which can cost more than on a wide face at this coverage. Only a metal atom that is added, bare or in a complex, may bond to spectators, and not if one of its ligands is their like. Any other bond to one counts as another species, and so as another step. Whether such a layer would form, or last at a process's temperature, isn't tested here. Each reactant and product is at its lowest found, in a cell of its own with the whole layer. But SiHCl3* was sought by landing the free molecule, so a lower form may lie behind a barrier. A path may pass through such a form, and the values still count from the given one.", "the_layer_alone_in_rev-vdW-DF2": {"copies_by_their_bonds": {"P to 1 Ru": 3}}, "search": "The learned potential PET-MAD began 18 scans and 40 guesses with the bonds half made, tried tops in 96 further arrangements of the spectators, and refined the lowest. DFT tried 1 of its lowest paths, and a lower one may exist. Moves between sites, of the spectators too, are taken to be faster than the step.", "known_errors": ["Against 15 barriers of small molecules on Ru, Rh, Ir and NiAl, derived from measurements (three are those of functionals that match molecular beams, one of them RPBE), the mean absolute error was 0.41 eV (46% of the mean size) in rev-vdW-DF2, 0.50 (55%) in r²SCAN+rVV10, 0.35 (39%) in optB88-vdW and 0.16 (18%) in RPBE. On average rev-vdW-DF2 put the 7 from the gas 0.56 eV (77%) too low, the 5 splittings on the surface 0.29 eV (31%) too low and the 3 recombinations 0.28 eV (22%) too high. In rev-vdW-DF2, 29 differences between them of over 0.2 eV (0.87 on average) were 58% off, and 86% had the right sign. So rev-vdW-DF2 missed our pass mark (0.2 eV and 25%, with differences under 50% off and 85% right in sign). RPBE met it. Trends between faces are barely tested. No measured case had a halogen, a precursor or a large ligand, or was on Mo or a silicide.", "That check is of clean faces. Among spectators only two values were checked, water's binding among O on Ru and CO's barrier to burning among O on Rh (with 0.44 of a layer, against the measured 0.5), and the mean absolute error was 0.18 eV (20% of the mean size) in rev-vdW-DF2, 0.33 (37%) in r²SCAN+rVV10, 0.18 (21%) in optB88-vdW and 0.27 (30%) in RPBE. These are too few for a pass.", "A lower arrangement may exist. A fragment that is no step's reactant has seldom had such a start.", "Of 161 random states and tops on covered faces, a search twice as long from another seed found one lower by over 0.1 eV for 29 (18%), by 1.12 eV at most, and only a higher one for 25. It found one for 1 of the 2 that had none.", "In 14 random cases with no spin in the narrower cells, VASP's r²SCAN+rVV10 gave the saddles' heights over their two ends within 0.008 eV of this program's on average (1.0% of their mean size), and 0.04 eV at worst."], "outcome": "On the lowest proposed path DFT couldn't converge this step's saddle, so the barrier is only an estimate, which may be too high or too low. The top is no stationary point: DFT relaxed it with its reacting coordinates held where PET-MAD's path was highest, and with springs on any other bond within the adsorbate that was about to part. ", "top_above_the_free_molecule_eV": {"clean": {"rev-vdW-DF2": 0.23, "r²SCAN+rVV10": 0.17, "optB88-vdW": 0.23, "RPBE": 1.49}}, "top_above_the_products_eV": {"clean": {"rev-vdW-DF2": 1.68, "r²SCAN+rVV10": 1.71, "optB88-vdW": 1.58, "RPBE": 1.83}}, "reaction_energy_eV": {"covered": {"rev-vdW-DF2": -0.68, "r²SCAN+rVV10": -0.77, "optB88-vdW": -0.55, "RPBE": 0.31, "range": "1.08 eV, 187% of their mean size (0.22 eV without RPBE)", "signs": "differ, but only by RPBE's"}}, "in_rev-vdW-DF2": {"apart": {"SiHCl3*": "it lies clear of the slab", "Cl*": "Cl to 1 Ru and 1 Si", "SiHCl2*": "Cl to 1 Ru; Si to 1 Ru"}, "at_the_top": {"bonds_to_the_slab_Å": {"H3–Ru(s)": [1.83], "Cl4–Ru(s)": [2.64]}, "own_bonds_Å": {"Cl1–Si2": 2.02, "Si2–H3": 1.56, "Si2–Cl4": 2.08, "Si2–Cl5": 2.03}, "bader_charge_e": 0.05, "bader_charges_e": {"Cl1": -0.7, "Si2": 2.69, "H3": -0.57, "Cl4": -0.68, "Cl5": -0.69}, "work_function_eV": {"the_layer_alone": 5.3, "with_it": 4.95}, "wavenumbers_cm-1": "63i 42 61 72 90 121 171 188 216 429 483 542 589 1059 1671", "to_the_nearest_spectators_Å": ["Cl1–F(l) 2.94", "Cl5–F(l) 2.96", "Si2–F(l) 3.26"], "structure_Å": "Cl1 0.00 0.00 3.85; Si2 0.95 -1.46 2.81; H3 1.81 -0.84 1.66; Cl4 -0.42 -2.97 2.43; Cl5 2.30 -2.33 4.06; Ru(s) 1.39 -0.69 -0.11; Ru(s) -0.23 -3.09 -0.20; F(l) -0.96 2.65 3.01; F(l) 4.32 -4.23 3.01; F(l) 3.41 0.66 3.12"}}, "notes": ["On the clean face, the reactants are still whole on both sides of the saddle, so it only changes how they're bound.", "In RPBE the reactant lies above the free molecule at this structure, so barriers and rates from that state mean little there."], "run_times": ["a search for a fragment's layers with the learned potential PET-MAD (96 atoms): 1,677 s on 16 vCPUs (AMD EPYC).", "anneals by molecular dynamics, and relaxations with a learned potential, and not DFT (76 atoms): 158 s on one shared H100.", "relaxations with a learned potential, and not DFT (76 atoms): 2 s on one shared H100.", "rev-vdW-DF2 relaxation of a slab in our DFT code, 5 runs (76 atoms): 56 to 133 s each on 16 vCPUs (AMD EPYC, Intel Xeon).", "rev-vdW-DF2 single point on a slab in our DFT code, with a search for lower electronic states, 4 runs (76 to 81 atoms): 26 to 271 s each on 16 vCPUs (AMD EPYC, Intel Xeon).", "a search for a fragment's poses with the learned potential PET-MAD (69 atoms): 406 s on 16 vCPUs (AMD EPYC).", "a search for a step's saddles with the learned potential PET-MAD, 2 runs (69 to 81 atoms): 1,872 to 1,900 s each on 16 vCPUs (AMD EPYC).", "a search for a fragment's poses among spectators with the learned potential PET-MAD (81 atoms): 242 s on 16 vCPUs (AMD EPYC).", "rev-vdW-DF2 search for a saddle and its ends in our DFT code, with the learned potential PET-MAD choosing the steps (81 atoms): 2,029 s on 16 vCPUs (AMD EPYC).", "r²SCAN+rVV10 single point on a slab in our DFT code, with a search for lower electronic states, 2 runs (76 to 81 atoms): 91 to 335 s each on 16 vCPUs (AMD EPYC, Intel Xeon).", "optB88-vdW single point on a slab in our DFT code, with a search for lower electronic states, 2 runs (76 to 81 atoms): 74 to 95 s each on 16 vCPUs (Intel Xeon).", "RPBE single point on a slab in our DFT code, with a search for lower electronic states, 2 runs (76 to 81 atoms): 37 to 83 s each on 16 vCPUs (Intel Xeon).", "rev-vdW-DF2 force constants of an adsorbate by finite differences in our DFT code (81 atoms): 293 s on 16 vCPUs (AMD EPYC)."]}